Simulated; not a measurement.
{"formula": "CsBiNb2O7", "space_group": "Pmc2_1", "property": "second-order optical susceptibility", "method": {"name": "r²SCAN perturbation theory to third order, for the electrons at low frequency with the ions held", "program": "The DFT code, with our own scripts for the figures over directions", "known_error": "In our tests on 17 crystals with gaps over 1.5 eV in r²SCAN, a main entry was typically 15% from the one measured with infrared light and at worst 3 times it, in NaNO₂, and small entries were far rougher."}, "notes": ["The response has local fields but no excitons, and keeps r²SCAN's own gap, which is about 3.1 eV on its k-mesh, though a mesh can miss the band edges.", "d is half of χ⁽²⁾, in Voigt's notation with x, y and z along a, b and c. Symmetry, and Kleinman's at low frequency, gives the entries that aren't listed, and all change sign in the inverted crystal.", "A powder's d is Kurtz and Perry's root mean square over orientations, which ignores phase matching. The largest d is a size, without its sign.", "Where a cation has a lone pair, as Pb, Bi and Sn can, r²SCAN can greatly overstate the polar distortion, as it did in PbTiO₃ and Sn₂P₂S₆.", "The tests that give the known error had no compound of Bi.", "The values leave out spin–orbit coupling."], "structure": {"cell": {"a": 11.539, "b": 5.417, "c": 5.495}, "sites": [["Cs", "2a", 0, 0.2426, 0], ["Bi", "2b", 0.5, 0.223, 0.0585], ["Nb", "4c", 0.2932, 0.2543, 0.4933], ["O", "2b", 0.5, 0.1773, 0.4547], ["O", "4c", 0.1409, 0.2752, 0.4968], ["O", "4c", 0.3169, 0.0547, 0.1737], ["O", "4c", 0.3409, 0.4664, 0.7626]], "relaxed_in": "r²SCAN", "starting_structure": "a calculated one from the Materials Project"}, "values": {"powder_d_pm_per_V": 4.03, "largest_d_with_pump_and_harmonic_polarised_alike_pm_per_V": 8.65, "light_polarised_for_that_d": "along c", "d_pm_per_V": {"d33": -8.65, "d32": -1.6, "d31": 0.07}, "refractive_indices_for_light_polarised": {"along a": 2.003, "along b": 2.189, "along c": 2.164}, "miller_ratio_pm_per_V": 0.094}, "ground_state": {"method": "r²SCAN", "program": "dft", "energy_above_hull_meV_per_atom": 0, "magnetic_order": "none"}, "notes_on_the_results": {"notes": ["Miller's ratio is the powder's d over the cube of the mean linear susceptibility. The run bounds its own numerical error at 0.01 pm/V in an entry of d.", "The remaining notes are on the crystal's structure and ground state.", "Without spin–orbit coupling, a wide gap in r²SCAN of an oxide of Bi is typically within about 10% of the measured edge of absorption."]}, "run_times": {"this_property": ["r²SCAN DFPT Raman tensors and χ⁽²⁾ with their ground state (22 atoms, 18 k-points, 32-point k-mesh for the density and further k-points of its own for the field's response): 97 s on 16 vCPUs (AMD EPYC)."]}}